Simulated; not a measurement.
{"formula": "Ca2Pd2In3", "space_group": "C2/m", "property": "plasma frequency and Fermi velocity", "method": {"name": "r²SCAN", "program": "The DFT code and BoltzTraP2 26.3.1", "known_error": "In our tests on 28 metals, its plasma frequencies missed the measured ones by 13% in the median and were mostly too high, most of all in the magnets Fe and FeSn, at 1.7 and 2.6 times the measured."}, "notes": ["BoltzTraP2 interpolated the bands from 2732 irreducible k-points. The sums over the Fermi surface are at 300 K, without spin–orbit coupling. The plasma frequency is Drude's, unscreened. All electrons are taken to have one mean free path λ, which isn't calculated. Correlations that make electrons heavier are left out."], "values": {"plasma_frequency_eV": 4.07, "rms_fermi_velocity_1e5_m_per_s": 6.37, "resistivity_times_mean_free_path_1e-16_ohm_m2": 20.8, "lowest_plasma_frequency_eV": 3.36, "highest_plasma_frequency_eV": 4.68, "resistivity_times_mean_free_path_along_best_axis_1e-16_ohm_m2": 17.2, "resistivity_times_mean_free_path_along_worst_axis_1e-16_ohm_m2": 27.1}, "structure": {"cell": {"a": 10.432, "b": 4.471, "c": 7.533, "beta": 114.03}, "sites": [["Ca", "4i", 0.355, 0, 0.2188], ["Pd", "4i", 0.3687, 0, 0.7986], ["In", "2a", 0, 0, 0], ["In", "4i", 0.1342, 0, 0.4483]], "relaxed_in": "r²SCAN", "starting_structure": "a calculated one from the Alexandria database"}, "ground_state": {"method": "r²SCAN", "program": "dft", "energy_above_hull_meV_per_atom": 35, "magnetic_order": "none"}, "notes_on_the_results": {"notes": ["The plasma frequency is 4.68 eV along b, 4.06 at 11° from the normal to the ab plane and 3.36 at 11° from a, with a root mean square of 4.07. On their own k-mesh, these sums have 0.36 states per eV and atom at the Fermi level.", "The resistivity times λ is 17.2 × 10⁻¹⁶ Ω m² along b, 20.2 at 10° from the normal to the ab plane and 27.1 at 10° from a, with a harmonic mean of 20.8."]}, "run_times": {"this_property": ["r²SCAN single point with band energies, 8 runs (7 atoms, 288 k-points): from 9 s (bands at 134 k-points) to 20 s (bands at 1,366 k-points) on 16 vCPUs (AMD EPYC), summing to 2.1 min.", "BoltzTraP2, band interpolation and Boltzmann transport, 4 runs (7 atoms, 5 bands): from 5 s (352 irreducible k-points) to 33 s (2,732 irreducible k-points) on 4 vCPUs (AMD EPYC), summing to 52 s.", "Together these used 37 vCPU-minutes."]}}